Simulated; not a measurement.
{"formula": "CeCoSi2", "space_group": "Cmcm", "property": "magnetic moments under pressure", "method": {"name": "r²SCAN, from cells of slightly less and more volume with the shape and atoms relaxed, at 0 K", "program": "dft", "known_error": "In our tests of r²SCAN on three strongly magnetic metals, the net moment's fall with pressure was within 12% of the measured one in two of them, but three times too small in YFe₂, and in 29 crystals whose d ln m/d ln V was 1 or more, another meta-GGA found no magnetic order in half, and typically differed by a factor of two in the rest."}, "notes": ["The remaining notes are on the crystal's structure and ground state.", "r²SCAN leaves the 4f electron of trivalent Ce at the Fermi level, which can make an insulator a metal. A partly filled 4f shell has several states in r²SCAN, and a calculation can end in one that is up to 0.1 eV per atom above the lowest."], "caution": "The crystal's structure or ground state is in some doubt; see the notes after the results.", "structure": {"cell": {"a": 4.051, "b": 16.366, "c": 4.006}, "sites": [["Ce", "4c", 0, 0.1098, 0.25], ["Co", "4c", 0, 0.3214, 0.25], ["Si", "4c", 0, 0.4589, 0.25], ["Si", "4c", 0, 0.7503, 0.25]], "relaxed_in": "r²SCAN", "starting_structure": "a calculated one from the Materials Project"}, "values": {"log_moment_slope_with_log_volume": 18.5, "hydrostatic_bulk_modulus_GPa": 115}, "ground_state": {"method": "r²SCAN", "program": "dft", "energy_above_hull_meV_per_atom": 0, "magnetic_order": "antiferromagnetic", "kind_of_order_is_decided_in_this_method": false}, "notes_on_the_results": {"notes": ["With 2% less and more volume (steps of 0.02 in ln V), and the shape and atoms relaxed, in the same magnetic order, the pressure changes by +2.41 and −2.19 GPa, which is a bulk modulus of 115 GPa. Each 1% of volume changes a by 0.46%, b by 0.22% and c by 0.32%.", "The integral of the spin density's size, which is 0.13 μB per atom, changes by −46.04% when squeezed and by +27.79% when stretched, so d ln m/d ln V is 18.46.", "The remaining notes are on the crystal's structure and ground state.", "The magnetic order is undecided, since the lowest states are too close to rank with confidence. DFT often gives a metal weak moments that the real one lacks, so this one's may not be real."]}, "run_times": {"this_property": ["r²SCAN relaxation in a fixed cell, 7 runs (16 atoms, 324 k-points, spin-polarised): from 99 s (3 steps) to 4.5 min (4 steps) on 16 vCPUs (AMD EPYC), summing to 18 min."]}}